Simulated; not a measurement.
{"formula": "Na2Cr2TiS6", "space_group": "C2/m", "property": "relaxed structure and formation energy", "method": {"name": "r²SCAN", "program": "dft", "known_error": "On compounds other than oxides and halides in our tests, it missed measured formation enthalpies by 0.06 eV per atom and volumes by 1.6% on average. Its competing phases and elements may have used any of our builds. Put on one zero, their energies agreed within 0.13 meV per atom in nine of ten, but about one magnetic run in fifty ended in another state."}, "notes": ["A learned potential took the relaxation's first steps, and DFT finished it. No distortion of lower symmetry was looked for, except any that an order of spins or orbitals brings, so the crystal may be unstable against one.", "The hull is built from a list of measured and predicted phases of these elements, in the same method. Most of those were relaxed by a learned potential and then loosely by DFT, which in a few left the potential's cell as it was.", "In our tests the cohesive energies of 22 transition metals missed by 0.4 eV per atom on average, and a compound carries its elements' errors in proportion.", "A label such as S1 counts that element's sites, in the structure's order.", "The formation energy is relative to bcc Na, antiferromagnetic bcc Cr, ω-Ti (lower in r²SCAN than its usual form) and orthorhombic S₈.", "Our list of phases has no other structure of this formula, so none was compared.", "Its gap is called direct or indirect in the zone of the magnetic cell, which is twice as large as the crystal's primitive cell and folds its bands.", "r²SCAN can choose the wrong magnetic order, or give one to a crystal that really has none."], "caution": "Some of these results are doubtful; see the notes after them.", "values": {"formation_energy_eV_per_atom": -1.341, "energy_above_hull_meV_per_atom": 0, "cohesive_energy_eV_per_atom": 4.21, "band_gap_eV": 1.17, "gap_is_direct": false, "least_direct_gap_eV": 1.21, "density_g_per_cm3": 3.05, "volume_Å3_per_atom": 19.3, "magnetic_order": "antiferromagnetic", "kind_of_order_is_decided_in_this_method": true, "net_moment_μB_per_formula_unit": 0.0, "dimensions_of_bonding": 3, "is_polar": false, "nearest_neighbours_Å": {"Cr–S": 2.42, "Ti–S": 2.44, "Na–S": 2.83}, "neighbours": {"Na": "6 S (2 at 2.83 and 4 at 2.84 Å) [NaS₆ octahedron, angles 75 to 105°]", "Cr": "6 S at 2.42 Å [CrS₆ octahedron]", "Ti": "6 S at 2.44 Å [TiS₆ octahedron]", "S1": "2 Cr at 2.42 Å, 1 Ti at 2.44 Å and 2 Na at 2.84 Å", "S2": "2 Cr at 2.42 Å, 1 Ti at 2.44 Å and 2 Na at 2.83 and 2.84 Å"}, "shortest_distances_of_other_pairs_Å": {"Cr–Cr": 3.47, "Na–Na": 3.48, "Cr–Ti": 3.49, "Na–Ti": 3.9, "Na–Cr": 3.91}, "lowest_mixture_of_other_formulas": [{"formula": "NaCrS2", "space_group": "R-3m", "share_of_atoms": 0.727, "formation_energy_eV_per_atom": -1.269, "structure_is_from": "the Materials Project"}, {"formula": "TiS2", "space_group": "P-3m1", "share_of_atoms": 0.273, "formation_energy_eV_per_atom": -1.498, "structure_is_from": "the Materials Project"}], "energy_above_that_mixture_meV_per_atom": -10}, "structure": {"cell": {"a": 6.066, "b": 10.448, "c": 6.987, "beta": 106.52}, "sites": [["Na", "4g", 0, 0.1668, 0], ["Cr", "4h", 0, 0.3342, 0.5], ["Ti", "2c", 0, 0, 0.5], ["S", "4i", 0.2675, 0, 0.2967], ["S", "8j", 0.2343, 0.1683, 0.7006]], "relaxed_in": "r²SCAN", "before_relaxation": {"source": "a calculated one from the Alexandria database", "space_group": "C2/m", "cell": {"a": 6.052, "b": 10.491, "c": 7.059, "beta": 106.61}, "sites": [["Na", "4g", 0, 0.1658, 0], ["Cr", "4h", 0, 0.3327, 0.5], ["Ti", "2c", 0, 0, 0.5], ["S", "4i", 0.2713, 0, 0.3006], ["S", "8j", 0.2354, 0.1688, 0.6994]]}}, "notes_on_the_results": {"notes": ["Through its 6 S, Na shares edges with 3 Na, 4 Cr and 2 Ti, and corners with 4 Cr and 2 Ti. Through its 6 S, Cr shares edges with 4 Na, 3 Cr and 3 Ti, and corners with 4 Na. Through its 6 S, Ti shares edges with 4 Na and 6 Cr, and corners with 4 Na.", "The relaxed crystal is itself among the listed phases, one from Alexandria.", "Without a U, the gap in r²SCAN of a compound with moments on an open d shell can be several times too narrow."]}, "run_times": {"relaxation_and_ground_state": ["The learned potential PET-OMat, first guess at the structure, which DFT may not use (11 atoms): 8 s on 4 vCPUs (Intel Xeon).", "r²SCAN single point, 8 runs: from 11 s (11 atoms, 48 k-points, light settings) to 26 s (22 atoms, 24 k-points, spin-polarised, light settings) on 4 vCPUs (Intel Xeon), summing to 2.3 min.", "r²SCAN single point, 11 runs (spin-polarised): from 6 s (22 atoms, 24 k-points, light settings) to 16 s (22 atoms, 96 k-points) on 16 vCPUs, summing to 1.7 min.", "r²SCAN relaxation, 2 runs (spin-polarised): 11 s (11 atoms, 100 k-points, 6 steps) and 12 s (22 atoms, 30 k-points, 5 steps) on 16 vCPUs (AMD EPYC).", "r²SCAN single point with band energies, 3 runs (22 atoms, 96 k-points, spin-polarised): from 25 s (bands at 45 k-points) to 39 s (bands at 80 k-points) on 16 vCPUs (AMD EPYC), summing to 93 s.", "Together these used 68 vCPU-minutes."]}}